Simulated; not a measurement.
{"formula": "Rb4NaNp3S8", "space_group": "R-3m", "property": "band gap", "method": {"name": "HSE06, without phonons or spin–orbit coupling", "program": "The DFT code, with its own PAW data", "known_error": "We have no test on such magnets, and in our tests on four magnetic dioxides of actinides HSE06 missed the measured gap by 0.3 eV on average."}, "notes": ["HSE06 with spin–orbit coupling isn't set up here for magnets.", "Spin–orbit coupling, which is left out, splits a partly filled f shell, and may change this gap markedly.", "The remaining notes are on the crystal's structure and ground state.", "A partly filled 5f shell has several states in r²SCAN, and a calculation can end in one that is up to 0.1 eV per atom above the lowest, with another gap and another ranking of the magnetic orders.", "The ground state's moments on neptunium are the spins alone, without the orbital moments that spin–orbit coupling brings. The real moments on neptunium, and their order, may be quite different, or they may vanish.", "r²SCAN+rVV10 can give a metal moments that are too large, or that the real one lacks, and can choose the wrong order."], "caution": "The crystal's structure or ground state is in some doubt; see the notes after the results.", "values": {"band_gap_eV": 0.92, "gap_type": null, "least_direct_gap_eV": null, "band_gap_with_spin_orbit_eV": null}, "structure": {"cell": {"a": 8.241, "c": 22.694}, "sites": [["Rb", "3a", 0, 0, 0], ["Rb", "9e", 0.5, 0, 0], ["Na", "3b", 0, 0, 0.5], ["Np", "9d", 0.5, 0, 0.5], ["S", "6c", 0, 0, 0.2322], ["S", "18h", 0.1577, 0.8423, 0.1026]], "relaxed_in": "r²SCAN+rVV10", "starting_structure": "a calculated one from the Alexandria database"}, "ground_state": {"method": "r²SCAN+rVV10", "program": "dft", "energy_above_hull_meV_per_atom": 14, "band_gap_eV": 0.0, "band_gap_with_spin_orbit_eV": 0.0, "magnetic_order": "ferromagnetic", "kind_of_order_is_decided_in_this_method": false}, "notes_on_the_results": {"notes": ["By itself the majority spin has a gap of 0.92 eV, and the minority spin one of 3.54.", "The band edges were sought over the whole zone, but the least direct gap wasn't.", "HSE06's state is the lowest that the DFT code found in a search among other orbitals, spin states and valences, in the ground state's cell and magnetic order.", "It lies 7.5 meV per atom below the state that HSE06 reaches without a search, which has no gap.", "Atoms of Np whose moments are alike in size in r²SCAN+rVV10, at about 3.29 μB, have from 3.15 to 3.71 μB in it.", "Its electrons have less symmetry than the structure, which wasn't relaxed in that state.", "A distortion would probably widen the gap.", "The search can miss a lower state, and doesn't try orders of the charges or orbitals that need a larger cell.", "The gap is from a k-mesh of 36 points, and changes by under 1% on one of 96.", "The structure was relaxed as a metal's, since r²SCAN+rVV10 leaves it no gap.", "The remaining notes are on the crystal's structure and ground state.", "The magnetic order is undecided, since no other order was obtained on this structure.", "A distortion to a lower symmetry shifts atoms by up to 0.04 Å, which is averaged out in the structure that is given.", "The ground state's Fermi level lies about 0.2 eV above a gap of about 0.3 eV, with 1 electron between them for every 16 atoms. r²SCAN puts the filled 5f levels of neptunium too high and the empty ones too low, which can close a gap, and then makes its magnetic order unreliable.", "Spin–orbit coupling takes the ground state's density of states at the Fermi level from 0.25 to 0.33 per eV per atom."]}, "run_times": {"this_property": ["HSE06 single point (16 atoms, 36 k-points, spin-polarised): 56 s on 16 vCPUs (Intel Xeon).", "HSE06 search for a lower state of the electrons (16 atoms, 36 k-points, spin-polarised): 23 min on 16 vCPUs (Intel Xeon).", "HSE06 single point with a search for the band edges (16 atoms, 36 k-points, spin-polarised): 41 s on 16 vCPUs (Intel Xeon).", "HSE06 single point with a search for the band edges, on a denser k-mesh (16 atoms, 96 k-points, spin-polarised): 2.2 min on 16 vCPUs (Intel Xeon).", "Together these used 7.0 vCPU-hours."]}}